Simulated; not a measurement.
{"property": "adsorption energy", "adsorbate": "O2", "adsorbate_name": "oxygen", "adsorbate_formula": "O2", "surface": "bare Pt(111)", "series": ["Adsorption of light diatomic gases on bare Pt(111), changing the molecule", "Adsorption of oxidants on bare Pt(111), changing the oxidant", "Adsorption of O2 on the close-packed faces of bare metals, changing the metal"], "definition": "The energy of the slab with one adsorbate, less those of the relaxed clean slab and the free adsorbate, so that a negative one means binding. It has no zero-point, thermal or spin–orbit term.", "method": "Plane-wave PAW DFT, with a dipole correction and Gaussian smearing of 0.2 eV, extrapolated to none. r²SCAN+rVV10 relaxed the slabs at a cutoff of 570 eV with a Γ-centred 3×3 mesh. rev-vdW-DF2, vdW-DF2 and RPBE each relaxed the lowest structure and its references again, with no search of its own (so a looser form may be lower in it) and with the slab scaled to its own lattice, at 510 eV (570 for vdW-DF2). The free adsorbate is in a box, at Γ with 0.01 eV of smearing. The DFT code's cutoffs are the middle of a smooth edge, and its single points have its search for lower electronic states. The slab's runs have no spin, and that with the adsorbate was tested for a magnetic state.", "slab": "The slab was cut from the bulk crystal, with 4 atomic layers. The lowest 2 are held at the bulk's places. Its cell has 64 Pt, and one adsorbate on one side, which is 0.94 per nm².", "search": "The learned potential PET-MAD with D3 and another learned potential proposed poses from 208 starts and 24 further moves. DFT took a few steps in 7 trials, and went on to relax 3. The search was for the whole molecule, and didn't look for its reactions, whose products may lie much lower. Starts were put in contact, so a barrier may lie between the gas and a structure here.", "known_errors": "Against 21 measured energies of atoms, CH₃, CO and NO on late transition metals, most at a higher coverage than ours, r²SCAN+rVV10 failed our check. It missed them by 0.55 eV on average (23% of their mean), always binding too strongly, and changes between like cases by 0.14 eV (38%). The other methods' errors in the energies were 20% in rev-vdW-DF2, 8% in vdW-DF2 and 8% in RPBE. For CO and NO alone r²SCAN+rVV10's error was 51%, and it put CO on another site on 4 of 5 metals where it is measured on top. Against the RPA on its own structures, on Cu, Ru, Mo and TiN, r²SCAN+rVV10 bound molecules more strongly by 0.42 eV on average (44%, in 38 cases), and atoms and radicals by 0.45 eV (12%, in 17). rev-vdW-DF2 did so by 21% and 13%. In 70 random cases, two searches that were at least as thorough as this one differed by over 0.05 eV in five (by up to 1.2 eV, or about 50%), and in a sixth only one of them found a minimum with the molecule whole. So a lower structure is missed in a few per cent or more. In 25 cases, 1.3 to 2 times the area moved the energy by 0.02 eV on average (1%), and 0.19 at most. On ten metallic faces two more held layers moved CO's and O's energies by 0.06 eV on average (2%), and by 0.13 at most.", "notes": ["The energies here count from the unsheared slab, with the crystal's own stacking."], "doubts": ["Some of these results are doubtful; see the notes after them."], "adsorption_energy_eV": {"r²SCAN+rVV10": -0.77, "rev-vdW-DF2": -0.8, "vdW-DF2": -0.79, "RPBE": -0.11}, "agreement": "The 4 functionals agree on the sign. They span 0.69 eV, or 90% of r²SCAN+rVV10's value.", "in_r²SCAN+rVV10": {"geometry": {"about": "A bond here is a distance within 0.4 Å of the sum of two covalent radii, or 0.3 Å with H.", "binding": "1 of its O is bonded to 1 Pt of the surface; 1 of its O is bonded to 2 Pt of the surface.", "bonds_to_the_surface": {"adsorbate O to surface Pt": {"ang": [2.0, 2.12, 2.13], "bond_index_ICOBI": [0.46, 0.32, 0.32]}}, "height_of_its_lowest_O_over_the_outermost_Pt_ang": 1.54, "its_most_changed_bonds_free_and_adsorbed_ang": {"O–O": [[1.205, 1.389]]}, "largest_move_in_the_slab_but_for_H_ang": {"Pt": 0.15}, "shortest_distance_to_its_periodic_images_ang": 9.95}, "parts_of_the_energy_eV": {"straining_the_slab": 0.34, "straining_the_adsorbate": 0.88, "joining_the_two_in_those_shapes": -1.99}, "rVV10's_term_within_the_whole_eV": -0.21, "bader_charges_e": {"net_on_the_adsorbate's_atoms": -0.69, "at_its_closest_bonds_before_and_after": {"adsorbate O": [0.0, -0.32], "surface Pt": [-0.05, 0.24]}}, "dipole_of_the_free_adsorbate_debye": 0.0, "work_function_clean_and_covered_eV": [5.82, 5.95], "d_band_centre_of_the_clean_site_from_the_fermi_level_eV": {"Pt": -2.36}, "moments_muB": {"free_adsorbate": 2.0, "clean_slab": 0.0, "slab_with_the_adsorbate": 0.0, "of_which_on_the_adsorbate_by_hirshfeld": 0.0}, "vibrations": {"about": "Harmonic and unscaled. The slab is fixed. Modes against the surface are rough, and those under 100 cm⁻¹ aren't listed.", "free_per_cm": [1627], "adsorbed_per_cm": [797, 516, 390, 347, 252, 169], "change_of_zero_point_energy_on_adsorption_eV": 0.05}, "other_relaxed_structures": [{"binding": "2 of its O are each bonded to 1 Pt of the surface.", "closest_bonds": ["adsorbate O to surface Pt, 2.02 Å", "adsorbate O to surface Pt, 2.02 Å"], "moment_muB": 2.16, "energy_from_the_same_zero_eV": -0.74}], "structure": {"about": "In Å, from the slab's nearest atom, with z along the outward normal.", "cell_ang": [[11.102, 0.0, 0.0], [-5.551, 9.615, 0.0], [0.0, 0.0, 24.0]], "adsorbate": ["O 0.78 -0.45 1.78", "O 1.96 -1.13 1.50"], "nearest_atoms_of_the_slab": ["Pt 0.00 0.00 0.00", "Pt 1.60 -2.58 -0.01", "Pt 3.03 -0.09 -0.01", "Pt 4.38 -2.53 -0.08", "Pt 1.55 2.33 -0.08", "Pt -1.25 -2.51 -0.08", "Pt -1.27 2.37 -0.04", "Pt -2.69 -0.08 -0.04", "Pt 2.91 -1.68 -2.33", "Pt 5.75 -0.08 -0.03"]}}, "as_the_other_functionals_relaxed_it": {"rev-vdW-DF2": {"lattice_longer_by_percent": 0.7, "bond_from_its_O_to_Pt_ang": 2.01}, "vdW-DF2": {"lattice_longer_by_percent": 4.9, "bond_from_its_O_to_Pt_ang": 2.05}, "RPBE": {"lattice_longer_by_percent": 1.7, "bond_from_its_O_to_Pt_ang": 2.03}}, "orbital_levels_from_the_vacuum_eV": {"about": "An empty level within 1.2 eV of the vacuum is left out.", "r²SCAN+rVV10": {"free_adsorbate": {"highest_filled": -7.38, "lowest_empty": -3.94}}}, "notes_on_the_results": {"doubts": ["In r²SCAN+rVV10, the DFT code gave the warning unconfirmed_nonmagnetic_state for the slab with the adsorbate."]}, "runs_below": "They are those on the slab with its adsorbate, and any that ran out of memory. The references' had like inputs, and are left out with their warnings. The first steps were stopped after six on purpose, which the DFT code can call a failure.", "run_times": ["relaxations with a learned potential, and not DFT (66 atoms): 14 s on one shared H100.", "search for poses with the learned potential PET-MAD-S 1.6.0 and D3 (66 atoms): 496 s on 16 vCPUs (AMD EPYC).", "r²SCAN+rVV10 first steps from several poses in the DFT code, 2 runs (66 atoms): 1,921 to 1,967 s each on 16 vCPUs (AMD EPYC).", "r²SCAN+rVV10 relaxation (66 atoms): 1,045 s on 16 vCPUs (AMD EPYC).", "r²SCAN+rVV10 forces at displaced structures, for vibrations, in the DFT code (66 atoms): 989 s on 16 vCPUs (AMD EPYC).", "r²SCAN+rVV10 single point, 2 runs (66 atoms): 2,278 to 2,412 s each on 16 vCPUs (AMD EPYC).", "rev-vdW-DF2 relaxation (66 atoms): 217 s on 8 vCPUs (Intel Xeon).", "rev-vdW-DF2 single point (66 atoms): 164 s on 8 vCPUs (AMD EPYC).", "vdW-DF2 relaxation (66 atoms): 516 s on 8 vCPUs (Intel Xeon).", "vdW-DF2 single point (66 atoms): 140 s on 8 vCPUs (AMD EPYC).", "RPBE relaxation (66 atoms): 236 s on 8 vCPUs (AMD EPYC).", "RPBE single point (66 atoms): 122 s on 8 vCPUs (AMD EPYC)."]}